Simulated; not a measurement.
{"formula": "Na3Ti2VSe6", "space_group": "C2/m", "property": "a calculation that gave no result", "of": {"calculation": "a fit to the energies of spin orders", "settings": {"transition": "Curie"}}, "method": {"name": "a fit to the energies of spin orders, for the crystal as relaxed in r²SCAN", "program": "The DFT code for the ground state"}, "notes": ["The remaining notes are on the crystal's structure and ground state.", "r²SCAN can choose the wrong magnetic order, or give one to a crystal that really has none."], "caution": "Some of these results are doubtful; see the notes after them.", "structure": {"cell": {"a": 6.467, "b": 11.383, "c": 7.232, "beta": 107.41}, "sites": [["Na", "2a", 0, 0, 0], ["Na", "4g", 0, 0.3277, 0], ["Ti", "4h", 0, 0.1518, 0.5], ["V", "2d", 0, 0.5, 0.5], ["Se", "4i", 0.2437, 0, 0.7238], ["Se", "8j", 0.2366, 0.3308, 0.7062]], "relaxed_in": "r²SCAN", "starting_structure": "a calculated one from the Alexandria database"}, "ground_state": {"method": "r²SCAN", "program": "dft", "energy_above_hull_meV_per_atom": 0, "magnetic_order": "ferromagnetic", "kind_of_order_is_decided_in_this_method": false}, "notes_on_the_results": {"notes": ["Those differ slightly, which adds to the error of any difference between the runs, and can by itself fail a check.", "The calculation in r²SCAN gave no ordering temperature. The couplings were to be fitted to the energies of collinear orders. 16 runs were made, in cells of up to 24 atoms, of which 9 are left out, for moments that changed their sizes or directions. The k-meshes have 45 to 100 points. That leaves too few to fix the couplings, so there are no values. Spins that turn over or change size with their order don't follow a Heisenberg model.", "The remaining notes are on the crystal's structure and ground state.", "The magnetic order is undecided, since the lowest states are too close to rank with confidence.", "The gap depends on the order: in r²SCAN and on the same k-points, another state, with opposed spins and no net moment, has a gap that is 0.11 eV wider.", "Calculated moments can open a gap as narrow as this crystal's in one that is really a metal, as r²SCAN's do in TaSe₂, though a real gap may also be wider."]}, "run_times": {"this_calculation": ["r²SCAN single point, 12 runs (spin-polarised): from 7 s (12 atoms, 100 k-points) to 65 s (24 atoms, 48 k-points) on 16 vCPUs, summing to 4.0 min.", "r²SCAN single point, 4 runs (spin-polarised): from 46 s to 7.6 min (both of those: 24 atoms, 48 k-points) on 16 vCPUs, summing to 10 min.", "Together these used 3.8 vCPU-hours."]}}